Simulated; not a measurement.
{"step": "Ti(CH3CH(CH3)O)4(NH2)* → Ti(CH3CH(CH3)O)3(NH2)* + CH3CH(CH3)O*", "face": "TiN(100)", "about": "Part of a network of reactions for the thermal atomic layer deposition of TiN on itself. The slab was cut from the crystal at rev-vdW-DF2's lattice (a = 4.230 Å), and is 6.4 Å thick, with its lowest 50% of atoms held and N and Ti outermost. In rev-vdW-DF2 it had the lowest surface energy of 6 endings with the film's own formula, of 6 low-index faces that aren't polar, each in its smallest cell. In rev-vdW-DF2's tests of this slab with Cl, CO and an adatom, a finer k-mesh than the energies' moved an energy of adsorption by up to 0.03 eV (1.4%), a wider cell (where the site was the same) by 0.010 eV (0.5%), and more held layers by 0.12 eV (6.2%), where the percentages are of those energies' mean size. Its low work function can bring the program's warning of density in the vacuum, but 7.5 Å more vacuum moved the energies of NH₃, NH₂ and Br by under 0.001 eV (0.1% of their binding). Vibrations are taken on a rigid slab, so by the reduced mass the stretch of a bond to one of its N, other than H's, can be a quarter or more too low.", "method": "Plane-wave PAW DFT in our DFT code. rev-vdW-DF2 made the structures and vibrations, from starts that learned potentials proposed, and r²SCAN+rVV10, optB88-vdW and RPBE are single points on those structures. optB88-vdW is close kin to rev-vdW-DF2, so their agreement shows little, and RPBE has no dispersion, so it binds large fragments too weakly. A star marks what is adsorbed. Each fragment is alone in its cell on a clean face, where a film that grows is crowded and rough. Energies are electronic, with no zero-point energy unless they say so. The slab is Ti60N60, with its lowest 60 atoms held, in a cell of 1.34 nm² by 27.5 Å, with a dipole correction. Its k-mesh is 2×2 shifted for structures and 2×2 shifted for energies, which are extrapolated from a Gaussian smearing of 0.2 eV. Each energy had a search for lower electronic states. rev-vdW-DF2's also tested for a magnet, and the other methods have spin only where it found one. Wavenumbers are with the slab held still, so by the reduced mass the stretch of a bond to one of its atoms is too low, by up to about half where that atom is much the lighter. Reactants and products are each at their lowest found, and apart, from runs that aren't among those timed here. Atoms count as bonded within 1.22 times the sum of their covalent radii plus 0.1 Å, and hollows of different stacking aren't told apart.", "search": "The learned potential PET-MAD began 18 scans and 40 guesses with the bonds half made, and refined the lowest, which it also tried at 24 other places. Another learned potential climbed from 32 copies of the lowest tops. DFT tried 4 of the lowest paths, and a lower one may exist. Moves between sites and conformers are taken to be faster than the step. One calculator jumped between all these structures, which is the likely cause of any warning on its trajectory's energy.", "known_errors": ["Against 15 barriers of small molecules on Ru, Rh, Ir and NiAl, derived from measurements (three are those of functionals that match molecular beams, one of them RPBE), the mean absolute error was 0.41 eV (46% of the mean size) in rev-vdW-DF2, 0.50 (55%) in r²SCAN+rVV10, 0.35 (39%) in optB88-vdW and 0.16 (18%) in RPBE. On average rev-vdW-DF2 put the 7 from the gas 0.56 eV (77%) too low, the 5 splittings on the surface 0.29 eV (31%) too low and the 3 recombinations 0.28 eV (22%) too high. In rev-vdW-DF2, 29 differences between them of over 0.2 eV (0.87 on average) were 58% off, and 86% had the right sign. So rev-vdW-DF2 missed our pass mark (0.2 eV and 25%, with differences under 50% off and 85% right in sign). RPBE met it. Trends between faces are barely tested. No measured case had a halogen, a precursor or a large ligand, or was on Mo or a silicide.", "In all 26 whole reactions that were checked against tabulated enthalpies (of metal halides, carbonyls and RuO₄), all four methods put the way from the gaseous precursor to the film too far uphill, by a mean 1.6 to 1.9 eV a molecule (47% to 57% of the mean size). Their spread doesn't show this error, and how it's shared among the steps is unknown.", "A random 162 steps were searched again on PET-MAD alone, about three times as hard and from another seed. In rev-vdW-DF2 its top was over 0.1 eV lower (about 14% of a typical barrier) in 24, and that much higher in 11. Only 10 of the lower ones were converged saddles that lead to the products, and those were at most 0.5 eV lower.", "As a test of the program alone, VASP made r²SCAN+rVV10 single points on the same structures for 1099 steps of smaller fragments without spin. Its barriers differed from our DFT code's by a mean 0.004 eV (0.6% of their mean size), and by at most 0.03."], "outcome": "The top is a saddle that was converged on DFT's forces, with a negative curvature along its mode. DFT relaxations from its two sides gave the structures before and after it. Those could stop at 0.05 eV/Å, so either may be a shelf and no true minimum.", "top_above_the_reactants_eV": {"rev-vdW-DF2": 1.3, "r²SCAN+rVV10": 1.43, "optB88-vdW": 1.31, "RPBE": 1.04, "range": "0.39 eV, 31% of their mean size (0.13 eV without RPBE)"}, "reaction_energy_eV": {"rev-vdW-DF2": 0.09, "r²SCAN+rVV10": 0.11, "optB88-vdW": 0.11, "RPBE": -0.18, "range": "0.29 eV, 237% of their mean size (0.02 eV without RPBE)", "signs": "differ, but only by RPBE's"}, "rates": {"about": "By transition-state theory, at kT/h over the highest in free energy of the top and the two sides, with no tunnelling, diffusion or count of equivalent paths. Where two fragments meet, a constant is per site, and is to be multiplied by both coverages. The adsorbate's atoms vibrate harmonically on a rigid slab, with imaginary modes and those under 50 cm⁻¹ raised to that, which understates the entropy of what is loosely bound.", "°C": [200, 300, 400], "forward": {"rev-vdW-DF2_zero_point_change_to_the_top_eV": -0.04, "rev-vdW-DF2_prefactor_over_the_top_at_300_°C_per_s": "2.5e+13", "log10_rate_constant_per_s": {"rev-vdW-DF2": [-0.1, 2.3, 4.0], "r²SCAN+rVV10": [-1.5, 1.1, 3.0], "optB88-vdW": [-0.2, 2.2, 3.9], "RPBE": [2.7, 4.6, 5.9], "range": [4.2, 3.5, 2.9], "range_without_RPBE": [1.4, 1.2, 1.0]}}, "backward": {"rev-vdW-DF2_zero_point_change_to_the_top_eV": 0.01, "rev-vdW-DF2_prefactor_over_the_top_at_300_°C_per_s": "3.1e+12", "log10_rate_constant_per_s": {"rev-vdW-DF2": [-0.4, 1.8, 3.4], "r²SCAN+rVV10": [-1.7, 0.8, 2.5], "optB88-vdW": [-0.3, 1.9, 3.5], "RPBE": [-0.5, 1.7, 3.3], "range": [1.4, 1.1, 1.0], "range_without_RPBE": [1.4, 1.1, 1.0]}}}, "in_rev-vdW-DF2": {"apart": {"Ti(CH3CH(CH3)O)4(NH2)*": "Ti to 1 N and 4 Ti; O to 1 Ti (×3); N to 1 Ti", "Ti(CH3CH(CH3)O)3(NH2)*": "Ti to 1 N and 4 Ti; O to 1 Ti (×3); N to 1 Ti", "CH3CH(CH3)O*": "O to 1 Ti"}, "along_the_path": {"before": {"eV_against_the_top_on_the_structures_mesh": -1.31, "parting_Ti1–O34_Å": 2.04, "bonded": "Ti to 1 N and 4 Ti; O to 1 Ti (×3); N to 1 Ti"}, "top": {"eV_against_the_top_on_the_structures_mesh": 0.0, "parting_Ti1–O34_Å": 3.5, "bonded": "Ti to 1 N and 4 Ti; O to 1 Ti (×2); O to 2 Ti; N to 1 Ti"}, "after": {"eV_against_the_top_on_the_structures_mesh": -0.63, "parting_Ti1–O34_Å": 4.82, "bonded": "Ti to 1 N and 4 Ti; O to 1 Ti (×3); N to 1 Ti"}}, "at_the_top": {"bonds_to_the_slab_Å": {"Ti1–N(s)": [2.07], "Ti1–Ti(s)": [2.92, 3.04, 3.1, 3.28], "O12–Ti(s)": [2.11], "O23–Ti(s)": [2.11], "O34–Ti(s)": [2.24, 2.38], "N46–Ti(s)": [2.14]}, "own_bonds_Å": {"C2–C6": 1.53, "C6–C8": 1.52, "Ti1–O12": 1.9, "C6–O12": 1.44, "C13–C17": 1.53, "C17–C19": 1.52, "Ti1–O23": 1.99, "C17–O23": 1.43, "C24–C28": 1.53, "C28–C30": 1.53, "C28–O34": 1.42, "C35–C39": 1.53, "C39–C41": 1.53, "Ti1–O45": 1.88, "C39–O45": 1.41, "Ti1–N46": 2.09}, "bader_charge_e": -1.13, "bader_charges_e": {"Ti1": 2.01, "C2": 0.0, "C6": 0.5, "C8": 0.02, "O12": -1.13, "C13": 0.01, "C17": 0.51, "C19": 0.02, "O23": -1.17, "C24": 0.02, "C28": 0.56, "C30": 0.01, "O34": -1.15, "C35": 0.02, "C39": 0.57, "C41": 0.02, "O45": -1.12, "N46": -1.26}, "work_function_eV": {"clean": 3.18, "with_it": 2.84}, "d_band_centre_of_the_bonded_atoms_when_clean_eV": 0.79, "largest_move_of_a_slab_atom_Å": 0.2, "wavenumbers_cm-1": "24i 43 47 48 53 64 73 80 87 98 103 106 113 129 132 142 155 165 169 179 187 207 221 233 238 244 253 256 273 281 292 304 314 327 338 362 376 401 405 414 425 430 434 444 453 484 500 535 555 559 597 668 795 805 817 826 831 872 888 890 891 894 901 903 907 924 928 933 980 1086 1087 1092 1104 1108 1110 1113 1121 1128 1143 1145 1148 1292 1302 1308 1309 1316 1316 1320 1324 1325 1328 1330 1335 1339 1342 1344 1353 1405 1409 1414 1417 1425 1426 1429 1431 1432 1435 1438 1439 1442 1452 1454 1462 1470 2831 2852 2875 2895 2912 2913 2918 2922 2932 2934 2934 2937 2955 2974 2975 2981 2981 2989 2990 2999 3000 3005 3008 3011 3013 3015 3024 3031 3235 3407", "structure_Å": "Ti1 0.00 0.00 2.17; C2 -3.09 -2.43 2.95; H3 -3.59 -2.74 3.89; H4 -3.49 -1.45 2.66; H5 -3.35 -3.18 2.19; C6 -1.58 -2.36 3.17; H7 -1.38 -1.78 4.08; C8 -0.95 -3.74 3.31; H9 -1.34 -4.25 4.20; H10 0.14 -3.67 3.40; H11 -1.19 -4.37 2.44; O12 -0.93 -1.65 2.09; C13 -2.13 3.53 2.93; H14 -1.14 3.89 2.61; H15 -2.41 4.08 3.85; H16 -2.90 3.79 2.17; C17 -2.11 2.03 3.19; H18 -1.49 1.84 4.08; C19 -3.51 1.48 3.46; H20 -3.99 2.04 4.28; H21 -4.14 1.59 2.56; H22 -3.47 0.42 3.74; O23 -1.49 1.31 2.12; C24 1.99 4.40 2.92; H25 1.83 4.83 3.92; H26 1.01 4.39 2.41; H27 2.66 5.07 2.37; C28 2.56 2.98 3.03; H29 1.87 2.42 3.70; C30 3.94 3.02 3.68; H31 4.35 2.01 3.78; H32 3.92 3.50 4.67; H33 4.63 3.60 3.03; O34 2.64 2.27 1.81; C35 0.70 1.24 6.16; H36 -0.33 1.08 6.54; H37 0.75 2.25 5.72; H38 1.39 1.20 7.01; C39 1.04 0.18 5.12; H40 2.08 0.36 4.76; C41 0.98 -1.23 5.71; H42 1.68 -1.33 6.55; H43 -0.04 -1.44 6.08; H44 1.23 -1.98 4.95; O45 0.16 0.30 4.02; N46 2.00 -0.61 2.12; H47 2.28 -1.35 2.77; H48 2.60 0.22 2.29; Ti(s) -1.70 1.31 0.02; Ti(s) 1.33 2.07 0.01; Ti(s) -0.96 -1.68 -0.02; Ti(s) 2.00 -0.95 0.01; N(s) 0.15 0.19 0.12; Ti(s) 4.09 2.70 -0.03"}}, "notes": ["Whatever has over nine atoms other than H is in a wider cell than the rest. Each energy is taken against its own cell's clean slab."], "run_times": ["a search for a fragment's poses with the learned potential PET-MAD (168 atoms): 2,480 s on 16 vCPUs (Intel Xeon).", "a search for a step's saddles with the learned potential PET-MAD (168 atoms): 2,866 s on 16 vCPUs (AMD EPYC).", "rev-vdW-DF2 search for a saddle and its ends in our DFT code, with the learned potential PET-MAD choosing the steps, 2 runs (168 atoms): 905 to 3,639 s each on 16 vCPUs (AMD EPYC, Intel Xeon).", "rev-vdW-DF2 relaxation of a slab in our DFT code (120 atoms): 53 s on 16 vCPUs (AMD EPYC).", "rev-vdW-DF2 single point on a slab in our DFT code, with a search for lower electronic states, 3 runs (120 to 168 atoms): 42 to 694 s each on 16 vCPUs (AMD EPYC).", "r²SCAN+rVV10 single point on a slab in our DFT code, with a search for lower electronic states, 2 runs (120 to 168 atoms): 278 to 413 s each on 16 vCPUs (AMD EPYC, Intel Xeon).", "optB88-vdW single point on a slab in our DFT code, with a search for lower electronic states, 2 runs (120 to 168 atoms): 58 to 120 s each on 16 vCPUs (AMD EPYC, Intel Xeon).", "RPBE single point on a slab in our DFT code, with a search for lower electronic states, 2 runs (120 to 168 atoms): 42 to 74 s each on 16 vCPUs (AMD EPYC).", "searches for saddles and their ends with a learned potential, and not DFT (168 atoms): 49 s on one shared H100.", "rev-vdW-DF2 force constants of an adsorbate by finite differences in our DFT code, 8 runs (168 atoms): 994 to 2,635 s each on 16 vCPUs (AMD EPYC, Intel Xeon)."]}